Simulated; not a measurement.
{"formula": "InGaTe3", "space_group": "Cc", "property": "electronic permittivity and Born charges", "method": {"name": "HSE06 perturbation theory, with the ions held, on the structure from r²SCAN+rVV10", "program": "dft", "known_error": "In our tests of HSE06 on 19 crystals without moments, the electronic permittivity was typically 2% from the measured one, and at worst 35% too low."}, "notes": ["Those differ slightly, which adds to the error of any difference between the runs, and can by itself fail a check.", "The indices and the reflectance, at normal incidence, hold well below the gap and above the vibrations, and the polarisability is by Clausius and Mossotti's relation. A single permittivity is a mean over directions, and the single index and the reflectance follow from the mean electronic permittivity. The principal indices are listed lowest first, and the birefringence is their spread.", "Tensors have x along a and y in the plane of a and b, and a Born tensor is that of the atom at its site's listed position, with a row for each direction of the field. An element's sites are numbered in the structure's order.", "The structure's stability wasn't tested in HSE06.", "The values leave out spin–orbit coupling.", "The remaining notes are on the crystal's structure and ground state.", "Without spin–orbit coupling, a narrow gap in r²SCAN+rVV10 of a compound of Sb, Te, Hg or Tl can be too wide as well as too narrow.", "With spin–orbit coupling a gap in r²SCAN+rVV10 is usually too narrow, so it needn't be nearer the real one than the gap without."], "caution": "Some of these results are doubtful; see the notes after them.", "values": {"electronic_permittivity": 8.96, "refractive_index": 2.99, "principal_refractive_indices": [2.926, 2.982, 3.071], "birefringence": 0.145, "reflectance_below_the_gap": 0.249, "electronic_polarisability_Å3_per_formula_unit": 29.1, "electronic_permittivity_tensor": [[8.98, 0, 0.2], [0, 8.56, 0], [0.2, 0, 9.34]], "born_charges_e": [{"site": "In", "mean": 2.8, "tensor": [[2.88, 0.46, -0.14], [-0.67, 2.71, -0.07], [-0.25, -0.06, 2.79]]}, {"site": "Ga", "mean": 2.58, "tensor": [[2.51, 0.53, 0.12], [-0.63, 2.53, -0.42], [0.15, 0.49, 2.71]]}, {"site": "Te1", "mean": -1.72, "tensor": [[-2.19, -0.35, 0.03], [-0.3, -1.62, 0.15], [-0.16, -0.05, -1.34]]}, {"site": "Te2", "mean": -1.78, "tensor": [[-2.17, -0.59, -0.38], [-0.47, -1.23, 0.44], [-0.39, 0.45, -1.94]]}, {"site": "Te3", "mean": -1.88, "tensor": [[-1.03, -0.19, 0.38], [0.01, -2.39, 0.11], [0.65, -0.1, -2.22]]}]}, "structure": {"cell": {"a": 7.439, "b": 12.891, "c": 7.454, "beta": 110.14}, "sites": [["In", "4a", 0, 0.0895, 0], ["Ga", "4a", 0.0264, 0.2515, 0.5003], ["Te", "4a", 0.1097, 0.4162, 0.3521], ["Te", "4a", 0.1444, 0.2715, 0.8813], ["Te", "4a", 0.18, 0.085, 0.4014]], "relaxed_in": "r²SCAN+rVV10", "starting_structure": "a calculated one, made by putting other elements into a structure from the Materials Project or the Crystallography Open Database and relaxing it with the learned potential PET-OMat"}, "ground_state": {"method": "r²SCAN+rVV10", "program": "dft", "energy_above_hull_meV_per_atom": 3, "magnetic_order": "none"}, "notes_on_the_results": {"notes": ["The field's first k-mesh was too coarse, so HSE06's response is from a finer one.", "Where the gap without exact exchange is narrow or closed, as it is here, HSE06's electronic permittivity can be far off."]}, "run_times": {"this_property": ["HSE06 single point (10 atoms, 3×3×3 k-mesh): 25 s on 16 vCPUs (AMD EPYC).", "HSE06 DFPT permittivity and Born charges with their ground state (10 atoms, 3×3×3 k-mesh): 16 min on 32 vCPUs (AMD EPYC).", "r²SCAN DFPT permittivity and Born charges with their ground state (10 atoms, 3×3×3 k-mesh): 1.7 min on 16 vCPUs (AMD EPYC).", "r²SCAN DFPT permittivity and Born charges with their ground state (10 atoms, 80 k-points, 7×7×7 k-mesh for the density and further k-points of its own for the field's response): 10 s on one H100 GPU.", "HSE06 DFPT permittivity and Born charges with their ground state (10 atoms, 108 k-points, further k-points of its own for the field's response): 15 min on 32 vCPUs (AMD EPYC).", "Together these used 17 vCPU-hours and 10 s of an H100."]}}